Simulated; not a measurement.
{"series": "Responses to fields and strains: ZrO2 with 2 X on cation sites, in a cell of 32 formula units, with the dopants in quasi-random arrangement 2, stress-free", "what_changes": "the element X", "about": "These values are gathered from the members' own records, and the series may have further members that aren't given here. A pair of members is compared in the methods that have both. The methods disagree on it if two put it in opposite orders, each by more than any stated margin, and it's otherwise too close to tell if one is within that margin. Signs are counted likewise. A percentage is null where the mean size is within the margin. Agreement between methods doesn't show that they're right.", "quantities": [{"quantity": "the polar phase's mean static permittivity", "methods_and_checks": ["DFT, for one domain at 0 K, from structures that the learned potential PET-MAD proposed. Each functional has its own relaxations. Against measurements, the static permittivity of stress-free cells in r²SCAN+rVV10 had errors of −31 to +145% (8 values) in HfO2 and its alloys and −11 to +27% (6 values) in ZrO2 and its alloys."], "members": [{"member": "Si", "r²SCAN+rVV10": 26.3, "r²SCAN": 27.1, "PBEsol": 27.7, "LDA": 26.1, "HSE06": 26.1}, {"member": "Ge", "r²SCAN+rVV10": 26.3, "r²SCAN": 27.2, "PBEsol": 27.4, "LDA": 25.5, "HSE06": 26.2}, {"member": "Ce", "r²SCAN+rVV10": 26.3, "r²SCAN": 27.1, "PBEsol": 27.7, "LDA": 25.9, "HSE06": 26.0}], "agreement": {"margin": 0.3, "all methods": {"on_each_member's_sign": {"agree": 3, "disagree": 0}, "on_each_pair's_order": {"agree": 0, "disagree": 0, "too_close_to_tell": 3}}, "r²SCAN against r²SCAN+rVV10": {"on_each_member's_sign": {"agree": 3, "disagree": 0}, "on_each_pair's_order": {"agree": 0, "disagree": 0, "too_close_to_tell": 3}, "mean_difference": 0.833, "mean_absolute_difference_as_percent_of_the_mean_size": 3.2, "mean_absolute_difference_in_changes_between_members_as_percent_of_their_mean_size": null}, "PBEsol against r²SCAN+rVV10": {"on_each_member's_sign": {"agree": 3, "disagree": 0}, "on_each_pair's_order": {"agree": 0, "disagree": 0, "too_close_to_tell": 3}, "mean_difference": 1.3, "mean_absolute_difference_as_percent_of_the_mean_size": 4.9, "mean_absolute_difference_in_changes_between_members_as_percent_of_their_mean_size": null}, "LDA against r²SCAN+rVV10": {"on_each_member's_sign": {"agree": 3, "disagree": 0}, "on_each_pair's_order": {"agree": 0, "disagree": 0, "too_close_to_tell": 3}, "mean_difference": -0.467, "mean_absolute_difference_as_percent_of_the_mean_size": 1.8, "mean_absolute_difference_in_changes_between_members_as_percent_of_their_mean_size": null}, "HSE06 against r²SCAN+rVV10": {"on_each_member's_sign": {"agree": 3, "disagree": 0}, "on_each_pair's_order": {"agree": 0, "disagree": 0, "too_close_to_tell": 3}, "mean_difference": -0.2, "mean_absolute_difference_as_percent_of_the_mean_size": 0.8, "mean_absolute_difference_in_changes_between_members_as_percent_of_their_mean_size": null}}}, {"quantity": "the polar phase's e33, in C/m²", "methods_and_checks": ["DFT, for one domain at 0 K, from structures that the learned potential PET-MAD proposed. Each functional has its own relaxations. Signs are for an axis along the polarisation, as counted from the fluorite structure. This quantity wasn't checked against measurements in HfO2 or ZrO2."], "members": [{"member": "Si", "r²SCAN+rVV10": -1.58, "r²SCAN": -1.45, "PBEsol": -1.56, "LDA": -1.72, "HSE06": -1.48}, {"member": "Ge", "r²SCAN+rVV10": -1.97, "r²SCAN": -1.83, "PBEsol": -1.85, "LDA": -2.02, "HSE06": -1.79}, {"member": "Ce", "r²SCAN+rVV10": -1.76, "r²SCAN": -1.55, "PBEsol": -1.64, "LDA": -1.88, "HSE06": -1.46}], "agreement": {"margin": 0.015, "all methods": {"on_each_member's_sign": {"agree": 3, "disagree": 0}, "on_each_pair's_order": {"agree": 2, "disagree": 1}}, "r²SCAN against r²SCAN+rVV10": {"on_each_member's_sign": {"agree": 3, "disagree": 0}, "on_each_pair's_order": {"agree": 3, "disagree": 0}, "mean_difference": 0.16, "mean_absolute_difference_as_percent_of_the_mean_size": 9.0, "mean_absolute_difference_in_changes_between_members_as_percent_of_their_mean_size": 20.5}, "PBEsol against r²SCAN+rVV10": {"on_each_member's_sign": {"agree": 3, "disagree": 0}, "on_each_pair's_order": {"agree": 3, "disagree": 0}, "mean_difference": 0.0867, "mean_absolute_difference_as_percent_of_the_mean_size": 4.9, "mean_absolute_difference_in_changes_between_members_as_percent_of_their_mean_size": 25.6}, "LDA against r²SCAN+rVV10": {"on_each_member's_sign": {"agree": 3, "disagree": 0}, "on_each_pair's_order": {"agree": 3, "disagree": 0}, "mean_difference": -0.103, "mean_absolute_difference_as_percent_of_the_mean_size": 5.8, "mean_absolute_difference_in_changes_between_members_as_percent_of_their_mean_size": 23.1}, "HSE06 against r²SCAN+rVV10": {"on_each_member's_sign": {"agree": 3, "disagree": 0}, "on_each_pair's_order": {"agree": 2, "disagree": 1}, "mean_difference": 0.193, "mean_absolute_difference_as_percent_of_the_mean_size": 10.9, "mean_absolute_difference_in_changes_between_members_as_percent_of_their_mean_size": 51.3}}}, {"quantity": "the polar phase's d33 with its plane clamped, in pm/V", "methods_and_checks": ["DFT, for one domain at 0 K, from structures that the learned potential PET-MAD proposed. Each functional has its own relaxations. Signs are for an axis along the polarisation, as counted from the fluorite structure. This quantity wasn't checked against measurements in HfO2 or ZrO2."], "members": [{"member": "Si", "r²SCAN+rVV10": -4.11, "r²SCAN": -3.84, "PBEsol": -4.24, "LDA": -4.47, "HSE06": -3.87}, {"member": "Ge", "r²SCAN+rVV10": -5.24, "r²SCAN": -4.87, "PBEsol": -5.1, "LDA": -5.36, "HSE06": -4.65}, {"member": "Ce", "r²SCAN+rVV10": -4.8, "r²SCAN": -4.14, "PBEsol": -4.57, "LDA": -5.11, "HSE06": -3.72}], "agreement": {"margin": 0.05, "all methods": {"on_each_member's_sign": {"agree": 3, "disagree": 0}, "on_each_pair's_order": {"agree": 2, "disagree": 1}}, "r²SCAN against r²SCAN+rVV10": {"on_each_member's_sign": {"agree": 3, "disagree": 0}, "on_each_pair's_order": {"agree": 3, "disagree": 0}, "mean_difference": 0.433, "mean_absolute_difference_as_percent_of_the_mean_size": 9.2, "mean_absolute_difference_in_changes_between_members_as_percent_of_their_mean_size": 34.5}, "PBEsol against r²SCAN+rVV10": {"on_each_member's_sign": {"agree": 3, "disagree": 0}, "on_each_pair's_order": {"agree": 3, "disagree": 0}, "mean_difference": 0.08, "mean_absolute_difference_as_percent_of_the_mean_size": 3.5, "mean_absolute_difference_in_changes_between_members_as_percent_of_their_mean_size": 31.9}, "LDA against r²SCAN+rVV10": {"on_each_member's_sign": {"agree": 3, "disagree": 0}, "on_each_pair's_order": {"agree": 3, "disagree": 0}, "mean_difference": -0.263, "mean_absolute_difference_as_percent_of_the_mean_size": 5.6, "mean_absolute_difference_in_changes_between_members_as_percent_of_their_mean_size": 21.2}, "HSE06 against r²SCAN+rVV10": {"on_each_member's_sign": {"agree": 3, "disagree": 0}, "on_each_pair's_order": {"agree": 2, "disagree": 1}, "mean_difference": 0.637, "mean_absolute_difference_as_percent_of_the_mean_size": 13.5, "mean_absolute_difference_in_changes_between_members_as_percent_of_their_mean_size": 74.3}}}, {"quantity": "the tetragonal phase's mean static permittivity", "methods_and_checks": ["DFT, for one domain at 0 K, from structures that the learned potential PET-MAD proposed. Each functional has its own relaxations. Against measurements, the static permittivity of stress-free cells in r²SCAN+rVV10 had errors of −31 to +145% (8 values) in HfO2 and its alloys and −11 to +27% (6 values) in ZrO2 and its alloys."], "members": [{"member": "Si", "note": "In every method the tetragonal cell has distorted with the cell's own period, and only 60 to 77% of the Hf and Zr that could have eight bonds keep them. That can halve its permittivity.", "r²SCAN+rVV10": 37.1, "r²SCAN": 37.8, "PBEsol": 39.4, "LDA": 36.4, "HSE06": 35.6}, {"member": "Ge", "r²SCAN+rVV10": 43.3, "r²SCAN": 50.0, "PBEsol": 46.5, "LDA": 37.7, "HSE06": 49.1}, {"member": "Ce", "r²SCAN+rVV10": 48.7, "r²SCAN": 57.8, "PBEsol": 51.3, "LDA": 39.9, "HSE06": 53.3}], "agreement": {"margin": 0.4, "all methods": {"on_each_member's_sign": {"agree": 3, "disagree": 0}, "on_each_pair's_order": {"agree": 3, "disagree": 0}}, "r²SCAN against r²SCAN+rVV10": {"on_each_member's_sign": {"agree": 3, "disagree": 0}, "on_each_pair's_order": {"agree": 3, "disagree": 0}, "mean_difference": 5.5, "mean_absolute_difference_as_percent_of_the_mean_size": 12.8, "mean_absolute_difference_in_changes_between_members_as_percent_of_their_mean_size": 72.4}, "PBEsol against r²SCAN+rVV10": {"on_each_member's_sign": {"agree": 3, "disagree": 0}, "on_each_pair's_order": {"agree": 3, "disagree": 0}, "mean_difference": 2.7, "mean_absolute_difference_as_percent_of_the_mean_size": 6.3, "mean_absolute_difference_in_changes_between_members_as_percent_of_their_mean_size": 7.8}, "LDA against r²SCAN+rVV10": {"on_each_member's_sign": {"agree": 3, "disagree": 0}, "on_each_pair's_order": {"agree": 3, "disagree": 0}, "mean_difference": -5.03, "mean_absolute_difference_as_percent_of_the_mean_size": 11.7, "mean_absolute_difference_in_changes_between_members_as_percent_of_their_mean_size": 69.8}, "HSE06 against r²SCAN+rVV10": {"on_each_member's_sign": {"agree": 3, "disagree": 0}, "on_each_pair's_order": {"agree": 3, "disagree": 0}, "mean_difference": 2.97, "mean_absolute_difference_as_percent_of_the_mean_size": 9.2, "mean_absolute_difference_in_changes_between_members_as_percent_of_their_mean_size": 62.9}}}, {"quantity": "the monoclinic phase's mean static permittivity", "methods_and_checks": ["DFT, for one domain at 0 K, from structures that the learned potential PET-MAD proposed. Each functional has its own relaxations. Against measurements, the static permittivity of stress-free cells in r²SCAN+rVV10 had errors of −31 to +145% (8 values) in HfO2 and its alloys and −11 to +27% (6 values) in ZrO2 and its alloys."], "members": [{"member": "Si", "r²SCAN+rVV10": 19.0, "r²SCAN": 19.5, "PBEsol": 19.9, "LDA": 18.7, "HSE06": 18.8}, {"member": "Ge", "r²SCAN+rVV10": 19.8, "r²SCAN": 20.2, "PBEsol": 20.6, "LDA": 19.5, "HSE06": 19.5}, {"member": "Ce", "r²SCAN+rVV10": 20.7, "r²SCAN": 21.0, "PBEsol": 21.5, "LDA": 20.3, "HSE06": 20.0}], "agreement": {"margin": 0.2, "all methods": {"on_each_member's_sign": {"agree": 3, "disagree": 0}, "on_each_pair's_order": {"agree": 3, "disagree": 0}}, "r²SCAN against r²SCAN+rVV10": {"on_each_member's_sign": {"agree": 3, "disagree": 0}, "on_each_pair's_order": {"agree": 3, "disagree": 0}, "mean_difference": 0.4, "mean_absolute_difference_as_percent_of_the_mean_size": 2.0, "mean_absolute_difference_in_changes_between_members_as_percent_of_their_mean_size": 11.8}, "PBEsol against r²SCAN+rVV10": {"on_each_member's_sign": {"agree": 3, "disagree": 0}, "on_each_pair's_order": {"agree": 3, "disagree": 0}, "mean_difference": 0.833, "mean_absolute_difference_as_percent_of_the_mean_size": 4.2, "mean_absolute_difference_in_changes_between_members_as_percent_of_their_mean_size": 5.9}, "LDA against r²SCAN+rVV10": {"on_each_member's_sign": {"agree": 3, "disagree": 0}, "on_each_pair's_order": {"agree": 3, "disagree": 0}, "mean_difference": -0.333, "mean_absolute_difference_as_percent_of_the_mean_size": 1.7, "mean_absolute_difference_in_changes_between_members_as_percent_of_their_mean_size": 5.9}, "HSE06 against r²SCAN+rVV10": {"on_each_member's_sign": {"agree": 3, "disagree": 0}, "on_each_pair's_order": {"agree": 3, "disagree": 0}, "mean_difference": -0.4, "mean_absolute_difference_as_percent_of_the_mean_size": 2.0, "mean_absolute_difference_in_changes_between_members_as_percent_of_their_mean_size": 29.4}}}]}